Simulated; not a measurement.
{"formula": "MgPd6Pt", "space_group": "P4/mmm", "property": "electric field gradients and quadrupole couplings", "method": {"name": "r²SCAN", "program": "our DFT code", "known_error": "These runs use our DFT code's usual PAW data, as the ground state did."}, "notes": ["The gradients are for atoms at rest. Vzz is the tensor's principal value of largest size. A coupling is the size of eQVzz/h, for the isotope's tabulated quadrupole moment Q (Stone, IAEA, INDC(NDS)-0833, 2021). A site's number counts its element's sites in the structure's order.", "Spin–orbit coupling is left out, which can move the gradients at and beside Pt. In our tests it moved some heavy elements' by next to nothing, and Bi's in Bi₂Se₃ by over half.", "We haven't compared a gradient at Pt with measurement, so the known error doesn't cover it.", "The gradients are those of the magnetic state, whose order, uneven filling of the orbitals or slight distortion can give a site a gradient or an asymmetry that the structure's symmetry forbids. Where it makes a site's atoms differ, the largest is given. An NQR line leaves out the hyperfine field of that order, which would split it."], "caution": "Some of these results are doubtful; see the notes after them.", "structure": {"cell": {"a": 5.494, "c": 3.997}, "sites": [["Mg", "1a", 0, 0, 0], ["Pd", "2f", 0, 0.5, 0], ["Pd", "4k", 0.2505, 0.2505, 0.5], ["Pt", "1c", 0.5, 0.5, 0]], "relaxed_in": "r²SCAN", "starting_structure": "a calculated one from the Alexandria database"}, "values": {"sites": {"Mg": {"Vzz_1e21_V_per_m2": -0.28, "asymmetry": 0.0, "isotope": "25Mg", "quadrupole_coupling_size_MHz": 1.36, "highest_NQR_line_MHz": 0.409}, "Pd1": {"Vzz_1e21_V_per_m2": 2.06, "asymmetry": 0.28, "isotope": "105Pd", "quadrupole_coupling_size_MHz": 32.9, "highest_NQR_line_MHz": 9.72}, "Pd2": {"Vzz_1e21_V_per_m2": -0.98, "asymmetry": 0.46, "isotope": "105Pd", "quadrupole_coupling_size_MHz": 15.7, "highest_NQR_line_MHz": 4.52}, "Pt": {"Vzz_1e21_V_per_m2": 2.82, "asymmetry": 0.0, "Vzz_axis": "along c"}}}, "ground_state": {"method": "r²SCAN", "program": "our DFT code", "energy_above_hull_meV_per_atom": 41, "magnetic_order": "ferromagnetic", "kind_of_order_is_decided_in_this_method": false}, "notes_on_the_results": {"notes": ["By Löwdin's projections in our DFT code, Pt's d orbitals hold 9.04 electrons, and dxy + dx²−y² − (dxz + dyz)/2 − dz² is 0.00, with z along the axis of Vzz. These counts move charge from anions to cations, so they compare only between sites with like neighbours, and to about 0.03 electron. A positive imbalance makes Vzz more positive, but uneven p orbitals, which aren't counted, often outweigh it.", "The gradient at Pd1, Pd2 and Pt is what is left of large parts that cancel. In our repeats of gradients over 0.3 × 10²¹ V/m² that passed our other checks, our DFT code's and VASP's sizes differed by over a quarter at 3 of 36 sites of Pd.", "At Mg, Pd1 and Pd2, a coarser mesh of k-points may change the gradient by up to a quarter, or by 0.04 × 10²¹ V/m² where it is small.", "The remaining notes are on the crystal's structure and ground state.", "The crystal lies 41 meV per atom above another structure of this formula, one built by analogy with a form of LiPd₆Pt, in space group Fm-3m.", "The magnetic order is undecided, since the lowest states are too close to rank with confidence. DFT often gives a metal weak moments that the real one lacks, so this one's may not be real.", "The moments vanish in a run with spin–orbit coupling, so the magnetic order that is given may exist only without it."]}, "run_times": {"this_property": ["Our DFT code, r²SCAN single point with electric field gradients (8 atoms, 3,328 k-points, spin-polarised): 93 s on 16 vCPUs (Intel Xeon).", "Our DFT code, r²SCAN single point with electric field gradients on a coarser k-mesh as a check (8 atoms, 1,408 k-points, spin-polarised): 80 s on 4 vCPUs (Intel Xeon).", "Our DFT code, r²SCAN single point (8 atoms, 784 k-points, spin-polarised): 1.9 min on 4 vCPUs (Intel Xeon).", "Together these used 38 vCPU-minutes."]}}